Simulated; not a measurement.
{"formula": "CoSb3", "space_group": "Im-3", "property": "relaxed structure and ground state", "method": {"name": "rev-vdW-DF2", "program": "VASP 6.6.1", "in_general": "The crystal is relaxed with density functional theory in VASP, a plane-wave PAW code, using rev-vdW-DF2, a nonlocal van der Waals functional, with spin. DFT starts from a learned potential's guess (PET-MAD or PET-OMat) where that lies near the starting structure, and from the starting structure too where the guess goes far. A few collinear magnetic orders are tried wherever a moment survives, and the relaxation keeps the starting symmetry unless such an order lowers it. All this is at 0 K, for perfectly ordered crystals, without zero-point energy, spin–orbit coupling or a Hubbard U. VASP gives the energies, forces and stresses, and our own optimiser moves the atoms and the cell, with the stress corrected for the finite cutoff."}, "values": {"volume_Å3_per_atom": 23.39, "density_g_per_cm3": 7.53, "formation_energy_eV_per_atom": -0.169, "band_gap_eV": 0.15, "least_direct_gap_eV": 0.15, "magnetic_order": "none"}, "structure": {"cell": {"a": 9.079}, "sites": [["Co", "8c", 0.25, 0.25, 0.25], ["Sb", "24g", 0, 0.1592, 0.3332]], "relaxed_in": "rev-vdW-DF2", "starting_structure": "a measured one from the Crystallography Open Database", "before_relaxation": {"space_group": "Im-3", "cell": {"a": 9.035}, "sites": [["Co", "8c", 0.25, 0.25, 0.25], ["Sb", "24g", 0, 0.1602, 0.3351]]}}, "measured": ["Measured at an unlisted temperature: a = 9.035 Å (Acta Chemica Scandinavica A 28, 99, 1974; COD 9015513). The relaxed volume is 1.5% larger. In the measured cell, the relaxed fractional coordinates put every atom within 0.02 Å of its measured place."], "notes_on_the_results": {"notes": ["Relaxed CoSb₃: space group Im-3, 16 atoms in the primitive cell, 23.39 Å³ per atom, 7.53 g/cm³", "Neighbours: Co has 6 Sb at 2.53 Å [octahedron, angles 86 to 94°]. Sb has 2 Co at 2.53 Å (128° apart) and 2 Sb at 2.89 and 3.03 Å.", "Formation energy: −0.169 eV per atom, from ferromagnetic hcp Co (space group P6_3/mmc) and rhombohedral Sb (space group R-3m).", "Magnetism: no moments survive from a start with parallel spins.", "Band gap (rev-vdW-DF2): 0.15 eV, direct, at Γ."]}, "run_times": {"this_calculation": ["VASP, rev-vdW-DF2 single point, 4 runs (16 atoms): from 44 s (3×3×3 k-mesh, light settings) to 2.0 min (3×3×3 k-mesh, spin-polarised, light settings) on 32 vCPUs, summing to 6.0 min.", "The learned potential PET-OMat, finite-difference Hessian to precondition DFT's relaxation (16 atoms): 11 s on 4 vCPUs (AMD EPYC).", "VASP, rev-vdW-DF2 relaxation (16 atoms, 4×4×4 k-mesh, 3 steps): 5.2 min on 32 vCPUs (AMD EPYC).", "VASP, rev-vdW-DF2 single point with band energies (16 atoms, 4×4×4 k-mesh, bands at 42 k-points): 7.4 min on 32 vCPUs (AMD EPYC).", "Together these used 10 vCPU-hours."]}}